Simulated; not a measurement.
{"material": "amorphous SiO₂/largely crystalline HfO₂ with an oxide layer of 75% Lu and 25% Ba", "family": "dipole layers between amorphous silica and largely crystalline hafnia", "design": {"dopant": "Lu", "codopant": "Ba", "share": 25}, "added_cations_1e14_per_cm2": {"Ba": 1.81, "Lu": 5.44}, "method": "Learned potentials made this structure. NEP89 quenched the two films, and PET-MAD relaxed them, and then, with every mass set to 25 u, melted the middle of the stack at 5000 K, held it at 3200 K for 4.5 ps, cooled it to 1400 K in 9 ps and then to 100 K, and relaxed it. r²SCAN at 500 eV (PAW, Γ point, dipole correction) then relaxed it for up to 12 steps, towards 0.12 eV/Å. Atoms tagged 0 stayed where the potentials put them, and those tagged 2 moved as one body. The undoped stacks' and crystalline oxides' values were calculated beforehand in the DFT code, with the same PAW files. A threshold shift is the vacuum step of a blank, which is the same stack with a layer of HfO₂, less this stack's.", "check_against_measurements": "This method missed its check: for six elements, differences between mean shifts were 0.32 V off, where 0.25 was allowed and predicting no change gives 0.44. That supports a large change's direction, and not its size. The other quantities are unchecked. No measured shift was compared for Ba. No measured shift was compared for Lu.", "limits": "There is no silicon channel, gate metal or fixed charge, and the layer was put at the interface by hand. The potentials have no explicit long-range electrostatics. PET-MAD's energies favour large dipoles more than r²SCAN's do, so it probably exaggerates differences between layers. The slab's free faces can set its gap. The melt's height is fixed by an assumed volume for each oxide, which the added thickness mostly repeats.", "note": "This is one small glass. Its step scatters from glass to glass by 0.6 to 1.2 V, depending on the layer, so only the mean of many is a prediction. A state's shares are as the DFT code divides it among the atoms, and another division would give other shares.", "zero_of_the_shifts": "The blank only adds HfO₂ to HfO₂, which should shift nothing, yet its vacuum step lies 0.26 ± 0.05 V from that of the stack with no layer, for an unknown cause. So the zero of these shifts is unsure by about that much, and those from the blank were mostly more negative than the measured ones.", "threshold_shift_of_all_cells_V": {"mean": -0.548, "standard_error": 0.073, "cells": 128, "mean_from_the_stack_with_no_layer": -0.284}, "r2SCAN": {"vacuum_step_hafnia_less_silica_eV": -1.475, "slab_gap_eV": 4.168, "highest_filled_state_shares": {"Si": 0.03, "O": 0.92, "Hf": 0.0, "Lu": 0.05, "Ba": 0.0}, "lowest_empty_state_shares": {"Si": 0.0, "O": 0.48, "Hf": 0.49, "Lu": 0.01, "Ba": 0.01}, "threshold_shift_V": -0.034, "largest_force_left_eV_per_angstrom": 0.093, "dopants": {"Ba": {"effective_coordination_number": 6.31, "oxygen_bond_angstrom": 2.821, "share_of_its_oxygens_on_Si": 0.29, "share_of_its_oxygens_on_Hf": 0.86}, "Lu": {"effective_coordination_number": 5.33, "oxygen_bond_angstrom": 2.217, "share_of_its_oxygens_on_Si": 0.63, "share_of_its_oxygens_on_Hf": 0.52}}, "Si_O_Si_bridges": 38, "oxygens_on_one_Si": 19, "O_O_bonds": 0}, "structure_from_the_learned_potentials": {"cell_angstrom": [10.5, 10.5, 29.0], "elements": "Si O O O O O O Si O Si O O Si O Si Si O O O O O O O Si O Si Si Si O Si O O Si O Si O O O Si Si O O O O O O Si Si O O O O O O Si Si O O O O O Si Si O O O O Si O Si O Si O Hf Hf O Hf Hf Hf O O Hf Hf O O Hf Hf O Hf O O O O O O O Hf O Hf Hf O O O Hf O O O O O O Hf O O Hf O O O Hf O O O Hf O O O Hf O Hf O O O O O O O Hf Hf O Hf Hf O O O O Lu O O Lu Lu O O Lu O O O Ba O Lu Lu O Ba O O", "tags": "0001010101010001011001101010100111000001011010011110001100101100101111101222212122212212112121222111122122112211111112222221122111212121122121111111111111111111111", "positions_angstrom": [[4.192, 7.309, 6.138], [10.113, 2.678, 6.814], [5.676, 0.878, 5.016], [4.591, 2.985, 12.898], [7.445, 2.252, 6.521], [6.546, 8.555, 13.744], [2.158, 2.069, 6.292], [8.055, 8.142, 14.178], [2.629, 6.923, 5.91], [0.246, 1.31, 13.944], [1.363, 6.406, 8.238], [2.344, 6.712, 10.555], [7.486, 5.762, 8.472], [6.693, 7.176, 8.359], [5.198, 10.013, 5.835], [8.704, 0.247, 9.655], [8.448, 8.192, 6.271], [7.664, 5.209, 9.933], [9.161, 8.191, 12.993], [10.499, 6.681, 5.871], [5.989, 3.708, 5.148], [5.371, 4.273, 10.858], [10.262, 10.441, 10.065], [3.377, 1.341, 7.088], [0.784, 2.23, 10.796], [1.363, 6.176, 6.611], [9.464, 9.998, 16.363], [5.959, 2.256, 5.898], [4.204, 9.357, 9.72], [1.162, 3.162, 6.974], [6.44, 9.789, 6.856], [0.504, 4.816, 10.236], [0.976, 6.337, 9.857], [7.773, 0.417, 10.92], [8.837, 1.728, 7.118], [5.156, 6.067, 5.778], [8.263, 9.516, 8.674], [6.666, 4.734, 7.518], [5.213, 7.354, 8.976], [10.433, 7.396, 12.314], [4.788, 8.552, 5.232], [4.67, 1.299, 10.596], [4.995, 7.001, 10.463], [4.737, 2.256, 6.998], [3.913, 5.463, 12.837], [1.644, 3.34, 8.53], [6.424, 5.077, 5.924], [4.089, 4.17, 11.868], [0.753, 2.869, 16.613], [6.232, 4.375, 14.545], [3.97, 7.852, 13.464], [8.926, 6.031, 7.789], [8.643, 1.626, 8.726], [3.774, 10.405, 6.504], [5.542, 2.916, 14.275], [6.867, 4.768, 11.254], [4.245, 7.67, 7.735], [7.83, 5.786, 5.423], [2.295, 10.494, 10.93], [1.404, 4.589, 6.287], [1.349, 8.099, 12.706], [0.782, 0.641, 11.089], [8.938, 6.659, 6.278], [8.978, 0.225, 6.506], [9.699, 2.547, 14.007], [2.813, 1.052, 8.585], [10.311, 7.22, 10.674], [1.459, 3.522, 10.121], [2.812, 3.787, 10.983], [3.608, 0.357, 9.881], [6.951, 5.928, 12.364], [8.029, 9.513, 7.064], [4.549, 2.415, 15.447], [9.519, 1.543, 23.558], [4.271, 9.376, 22.456], [0.773, 7.937, 23.981], [6.02, 1.541, 23.558], [5.599, 6.668, 13.769], [9.519, 6.792, 23.556], [4.286, 9.798, 20.333], [2.521, 8.26, 22.164], [7.769, 9.379, 22.46], [2.521, 6.789, 23.554], [2.812, 2.132, 19.782], [0.767, 5.497, 23.923], [0.77, 4.126, 22.455], [7.648, 2.891, 19.018], [7.765, 5.499, 23.93], [2.385, 5.665, 19.913], [0.864, 4.278, 20.27], [7.771, 2.691, 23.984], [6.499, 1.653, 13.923], [6.021, 3.012, 22.168], [9.61, 3.591, 18.572], [7.772, 7.94, 23.984], [4.27, 7.938, 23.982], [7.769, 4.129, 22.458], [0.766, 9.403, 20.268], [1.163, 2.89, 18.581], [2.43, 0.17, 19.843], [7.788, 9.253, 20.265], [2.52, 3.009, 22.163], [4.268, 2.688, 23.982], [3.671, 5.941, 16.864], [7.765, 0.25, 23.932], [9.508, 0.29, 21.973], [8.977, 4.575, 15.61], [5.738, 2.021, 19.205], [0.773, 2.688, 23.982], [2.516, 0.285, 21.972], [9.504, 5.367, 19.615], [7.316, 3.164, 17.122], [8.204, 6.099, 18.338], [1.517, 8.119, 17.92], [0.641, 6.684, 19.228], [5.169, 4.834, 17.753], [0.044, 5.959, 13.141], [0.771, 9.376, 22.456], [9.519, 8.264, 22.168], [6.016, 0.289, 21.972], [0.767, 0.247, 23.925], [4.27, 4.127, 22.455], [2.517, 5.535, 21.971], [2.133, 7.302, 16.206], [8.09, 1.186, 19.842], [6.02, 6.789, 23.557], [6.014, 5.538, 21.97], [4.236, 3.226, 18.71], [8.793, 0.572, 17.377], [7.764, 6.624, 14.702], [4.271, 0.246, 23.928], [7.773, 4.383, 20.334], [6.021, 8.262, 22.169], [6.006, 9.642, 18.077], [9.508, 5.539, 21.971], [6.162, 0.03, 19.733], [9.502, 10.285, 19.468], [9.52, 3.013, 22.168], [2.52, 1.54, 23.555], [2.56, 2.881, 15.606], [4.27, 5.496, 23.927], [5.182, 6.683, 15.785], [3.015, 2.208, 17.421], [2.494, 4.571, 18.192], [8.763, 4.721, 13.572], [2.81, 4.857, 15.369], [7.63, 3.509, 11.926], [7.178, 5.274, 16.459], [6.408, 1.685, 11.731], [4.106, 4.524, 20.294], [3.281, 7.028, 18.664], [9.211, 2.614, 16.153], [0.492, 1.135, 19.193], [2.534, 9.739, 18.089], [0.224, 0.43, 12.597], [6.063, 6.903, 19.672], [8.445, 9.097, 15.473], [3.316, 8.269, 11.396], [2.233, 6.581, 13.968], [10.319, 0.378, 15.281], [5.454, 10.177, 15.702], [1.775, 1.775, 14.188], [10.223, 9.09, 17.52]]}, "structure_after_r2SCAN": {"cell_angstrom": [10.5, 10.5, 29.0], "elements": "Si O O O O O O Si O Si O O Si O Si Si O O O O O O O Si O Si Si Si O Si O O Si O Si O O O Si Si O O O O O O Si Si O O O O O O Si Si O O O O O Si Si O O O O Si O Si O Si O Hf Hf O Hf Hf Hf O O Hf Hf O O Hf Hf O Hf O O O O O O O Hf O Hf Hf O O O Hf O O O O O O Hf O O Hf O O O Hf O O O Hf O O O Hf O Hf O O O O O O O Hf Hf O Hf Hf O O O O Lu O O Lu Lu O O Lu O O O Ba O Lu Lu O Ba O O", "tags": "0001010101010001011001101010100111000001011010011110001100101100101111101222212122212212112121222111122122112211111112222221122111212121122121111111111111111111111", "positions_angstrom": [[4.192, 7.309, 6.138], [10.113, 2.678, 6.814], [5.676, 0.878, 5.016], [4.601, 2.808, 12.8], [7.445, 2.252, 6.521], [6.508, 8.386, 13.583], [2.158, 2.069, 6.292], [8.008, 7.994, 14.05], [2.629, 6.923, 5.91], [0.256, 1.09, 13.781], [1.363, 6.406, 8.238], [2.335, 6.591, 10.594], [7.486, 5.762, 8.472], [6.693, 7.176, 8.359], [5.198, 10.013, 5.835], [8.794, 0.228, 9.611], [8.448, 8.192, 6.271], [7.72, 5.153, 9.897], [9.138, 8.078, 12.896], [10.499, 6.681, 5.871], [5.989, 3.708, 5.148], [5.43, 4.114, 10.765], [10.383, 10.415, 9.857], [3.377, 1.341, 7.088], [0.827, 2.154, 10.8], [1.363, 6.176, 6.611], [9.429, 9.812, 16.195], [5.959, 2.256, 5.898], [4.264, 9.262, 9.653], [1.162, 3.162, 6.974], [6.44, 9.789, 6.856], [0.502, 4.749, 10.253], [0.979, 6.265, 9.841], [7.963, 0.353, 10.946], [8.837, 1.728, 7.118], [5.156, 6.067, 5.778], [8.263, 9.516, 8.674], [6.666, 4.734, 7.518], [5.213, 7.354, 8.976], [10.442, 7.341, 12.24], [4.788, 8.552, 5.232], [4.767, 1.183, 10.499], [4.985, 6.902, 10.437], [4.737, 2.256, 6.998], [3.983, 5.308, 12.736], [1.644, 3.34, 8.53], [6.424, 5.077, 5.924], [4.149, 4.014, 11.777], [0.731, 2.706, 16.394], [6.189, 4.221, 14.421], [3.941, 7.703, 13.388], [8.926, 6.031, 7.789], [8.643, 1.626, 8.726], [3.774, 10.405, 6.504], [5.541, 2.746, 14.187], [6.91, 4.638, 11.172], [4.245, 7.67, 7.735], [7.83, 5.786, 5.423], [2.365, 10.406, 10.863], [1.404, 4.589, 6.287], [1.344, 8.04, 12.658], [0.844, 0.547, 10.976], [8.938, 6.659, 6.278], [8.978, 0.225, 6.506], [9.754, 2.363, 13.83], [2.813, 1.052, 8.585], [10.318, 7.183, 10.604], [1.464, 3.46, 10.115], [2.853, 3.68, 10.914], [3.667, 0.275, 9.809], [6.977, 5.78, 12.292], [8.029, 9.513, 7.064], [4.545, 2.222, 15.342], [9.468, 1.294, 23.328], [4.22, 9.127, 22.227], [0.721, 7.688, 23.751], [5.969, 1.292, 23.328], [5.575, 6.496, 13.647], [9.468, 6.543, 23.327], [4.241, 9.545, 20.111], [2.47, 8.01, 21.934], [7.718, 9.13, 22.23], [2.469, 6.54, 23.324], [2.777, 1.885, 19.571], [0.715, 5.247, 23.694], [0.719, 3.876, 22.225], [7.61, 2.63, 18.787], [7.714, 5.25, 23.7], [2.337, 5.403, 19.686], [0.817, 4.021, 20.046], [7.72, 2.442, 23.754], [6.54, 1.514, 13.848], [5.969, 2.762, 21.939], [9.565, 3.343, 18.339], [7.72, 7.691, 23.755], [4.218, 7.688, 23.753], [7.717, 3.88, 22.228], [0.727, 9.146, 20.047], [1.125, 2.635, 18.368], [2.383, -0.074, 19.616], [7.741, 9.003, 20.046], [2.469, 2.76, 21.933], [4.217, 2.439, 23.753], [3.642, 5.705, 16.673], [7.714, 0.001, 23.703], [9.457, 0.041, 21.743], [8.953, 4.389, 15.45], [5.698, 1.758, 18.951], [0.721, 2.438, 23.752], [2.464, 0.036, 21.742], [9.456, 5.111, 19.393], [7.276, 2.94, 16.901], [8.156, 5.882, 18.156], [1.467, 7.867, 17.709], [0.595, 6.411, 18.987], [5.132, 4.589, 17.552], [0.071, 5.878, 13.03], [0.719, 9.126, 22.226], [9.467, 8.015, 21.939], [5.964, 0.04, 21.743], [0.715, -0.002, 23.696], [4.219, 3.878, 22.226], [2.465, 5.286, 21.741], [2.097, 7.062, 16.004], [8.039, 0.94, 19.64], [5.969, 6.54, 23.327], [5.963, 5.289, 21.741], [4.197, 2.966, 18.477], [8.788, 0.397, 17.211], [7.764, 6.479, 14.592], [4.219, -0.003, 23.698], [7.732, 4.11, 20.108], [5.97, 8.013, 21.939], [5.972, 9.371, 17.874], [9.456, 5.29, 21.742], [6.116, -0.209, 19.51], [9.459, 10.047, 19.272], [9.468, 2.764, 21.939], [2.469, 1.291, 23.326], [2.537, 2.655, 15.419], [4.218, 5.246, 23.697], [5.17, 6.501, 15.666], [2.94, 1.922, 17.222], [2.471, 4.314, 17.974], [8.82, 4.594, 13.426], [2.801, 4.63, 15.17], [7.704, 3.39, 11.821], [7.138, 5.082, 16.297], [6.499, 1.565, 11.658], [4.056, 4.259, 20.072], [3.231, 6.783, 18.464], [9.185, 2.418, 15.956], [0.455, 0.889, 18.992], [2.495, 9.478, 17.873], [0.216, 0.218, 12.431], [5.999, 6.701, 19.433], [8.353, 8.969, 15.33], [3.309, 8.197, 11.356], [2.216, 6.391, 13.813], [10.302, 0.161, 15.106], [5.339, 9.943, 15.521], [1.805, 1.501, 14.018], [10.182, 8.869, 17.32]]}, "run_times": ["melt and quench of 2 cells with the learned potential PET-MAD, 64 runs (163 atoms): 1,997 to 6,034 s each on 4 vCPUs (AMD EPYC, Intel Xeon).", "r²SCAN relaxation, 128 runs (163 atoms): 150 to 2,032 s each on 16 vCPUs (AMD EPYC, Intel Xeon).", "HSE06 single point, 4 runs (163 atoms): 460 to 1,134 s each on 16 vCPUs (AMD EPYC, Intel Xeon)."]}